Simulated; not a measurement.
{"formula": "Tl3Y2PuTe6", "space_group": "C2/m", "property": "electric field gradients and quadrupole couplings", "method": {"name": "r²SCAN+rVV10", "program": "dft", "known_error": "In our tests on 74 crystals, none a known magnet or with a U, 83 quadrupole couplings lay typically 10% from the measured ones, but small ones can be far off, and in four salts with nearly degenerate d orbitals Fe's Mössbauer splittings were mostly 1.6 to 3 times too large."}, "notes": ["The gradients are for atoms at rest. Vzz is the tensor's principal value of largest size. A site's number counts its element's sites in the structure's order.", "Spin–orbit coupling is left out, which can move the gradients at and beside Tl, Pu and Te. In our tests it moved some heavy elements' by next to nothing, and Bi's in Bi₂Se₃ by over half.", "We haven't compared a gradient at Tl1 and Tl2 with measurement, so the known error doesn't cover it.", "The gradients are those of the magnetic state, whose order, uneven filling of the orbitals or slight distortion can give a site a gradient or an asymmetry that the structure's symmetry forbids. Where it makes a site's atoms differ, the largest is given.", "The remaining notes are on the crystal's structure and ground state.", "A partly filled 5f shell has several states in r²SCAN, and a calculation can end in one that is up to 0.1 eV per atom above the lowest, with another gap and another ranking of the magnetic orders.", "r²SCAN+rVV10 can choose the wrong magnetic order, or give one to a crystal that really has none."], "caution": "The crystal's structure or ground state is in some doubt; see the notes after the results.", "structure": {"cell": {"a": 7.693, "b": 13.397, "c": 8.458, "beta": 107.83}, "sites": [["Tl", "2a", 0, 0, 0], ["Tl", "4g", 0, 0.3352, 0], ["Y", "4h", 0, 0.1669, 0.5], ["Pu", "2d", 0, 0.5, 0.5], ["Te", "4i", 0.2339, 0, 0.7161], ["Te", "8j", 0.2414, 0.3306, 0.7172]], "relaxed_in": "r²SCAN+rVV10", "starting_structure": "a calculated one from the Alexandria database"}, "values": {"sites": {"Tl1": {"Vzz_1e21_V_per_m2": -3.57, "asymmetry": 0.18}, "Tl2": {"Vzz_1e21_V_per_m2": -3.1, "asymmetry": 0.45}, "Y": {"Vzz_1e21_V_per_m2": 0.22, "asymmetry": 0.65}, "Pu": {"Vzz_1e21_V_per_m2": null}, "Te1": {"Vzz_1e21_V_per_m2": 4.36, "asymmetry": 0.23, "Vzz_axis": "at 56° to its shortest bond (to Y)"}, "Te2": {"Vzz_1e21_V_per_m2": 4.7, "asymmetry": 0.74, "Vzz_axis": "at 53° to its shortest bond (to Y)"}}}, "ground_state": {"method": "r²SCAN+rVV10", "program": "dft", "energy_above_hull_meV_per_atom": 0, "magnetic_order": "antiferromagnetic"}, "notes_on_the_results": {"notes": ["In 10²¹ V/m², Vzz comes out as +7.28 (asymmetry 0.42) at Pu. That isn't given as a value, since the f shell may be partly filled, and this calculation can't be relied on for which of its orbitals are filled.", "By Löwdin's projections, Te1's p orbital along the axis of Vzz holds 1.48 electrons, and the two across it 1.52 each on average; Te2's p orbital along the axis of Vzz holds 1.48 electrons, and the two across it 1.53 each on average. These counts move charge from anions to cations, so they compare only between sites with like neighbours, and to about 0.03 electron. In our tests an imbalance of under 0.2 electron followed the gradient poorly.", "The remaining notes are on the crystal's structure and ground state.", "The ground state's moments on plutonium are the spins alone, without the orbital moments that spin–orbit coupling brings. The real moments on plutonium, and their order, may be quite different, or they may vanish.", "The ground state's band edges weren't searched for again with spin–orbit coupling, so its gap with that may be too wide.", "In r²SCAN+rVV10, a gap as narrow as this crystal's is often half the real one, or less."]}, "run_times": {"this_property": ["r²SCAN+rVV10 single point with electric field gradients (24 atoms, 60 k-points, spin-polarised): 4.7 min on 16 vCPUs (Intel Xeon).", "r²SCAN+rVV10 single point (24 atoms, 60 k-points, spin-polarised): 4.8 min on 16 vCPUs (Intel Xeon).", "Together these used 2.5 vCPU-hours."]}}